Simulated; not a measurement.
{"formula": "Ti6CoNi5", "space_group": "C2/m", "property": "magnetic moments under pressure", "method": {"name": "r²SCAN, from cells of slightly less and more volume with the shape and atoms relaxed, at 0 K", "program": "dft", "known_error": "In our tests of r²SCAN on three strongly magnetic metals, the net moment's fall with pressure was within 12% of the measured one in two of them, but three times too small in YFe₂, and in 29 crystals whose d ln m/d ln V was 1 or more, another meta-GGA found no magnetic order in half, and typically differed by a factor of two in the rest."}, "notes": ["The remaining notes are on the crystal's structure and ground state.", "r²SCAN puts the magnetic metals Cr, Fe and Co too low in energy beside many of their compounds, so one that has been made can seem unstable, most of all where that element is among its competing phases.", "r²SCAN can give a metal moments that are too large, or that the real one lacks, and can choose the wrong order."], "caution": "The crystal's structure or ground state is in some doubt; see the notes after the results.", "structure": {"cell": {"a": 13.745, "b": 4.147, "c": 6.368, "beta": 117.89}, "sites": [["Ti", "4i", 0.1601, 0, 0.9117], ["Ti", "4i", 0.178, 0, 0.4286], ["Ti", "4i", 0.4816, 0, 0.734], ["Co", "2a", 0, 0, 0], ["Ni", "2c", 0, 0, 0.5], ["Ni", "4i", 0.3356, 0, 0.8755], ["Ni", "4i", 0.337, 0, 0.2973]], "relaxed_in": "r²SCAN", "starting_structure": "a calculated one from the Alexandria database"}, "values": {"log_moment_slope_with_log_volume": 1.77, "hydrostatic_bulk_modulus_GPa": 163}, "ground_state": {"method": "r²SCAN", "program": "dft", "energy_above_hull_meV_per_atom": 43, "magnetic_order": "ferrimagnetic", "kind_of_order_is_decided_in_this_method": false}, "notes_on_the_results": {"notes": ["With 2% less and more volume (steps of 0.02 in ln V), and the shape and atoms relaxed, in the same magnetic order, the pressure changes by +3.40 and −3.13 GPa, which is a bulk modulus of 163 GPa. Each 1% of volume changes a by 0.37%, b by 0.36% and c by 0.27%, and the angles too.", "The integral of the spin density's size, which is 0.45 μB per atom, changes by −3.57% when squeezed and by +3.53% when stretched, so d ln m/d ln V is 1.77. The net moment changes by −0.025 and +0.030 μB per formula unit.", "The remaining notes are on the crystal's structure and ground state.", "The magnetic order is undecided, since the lowest states are too close to rank with confidence."]}, "run_times": {"this_property": ["r²SCAN relaxation in a fixed cell, 7 runs (12 atoms, 512 k-points, spin-polarised): from 78 s (2 steps) to 2.7 min (4 steps) on 16 vCPUs (Intel Xeon), summing to 13 min."]}}